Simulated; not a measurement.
{"formula": "Zn3P2S8", "space_group": "P-3m1", "property": "refractive index and optical absorption", "method": {"name": "r²SCAN by independent particles, moved to HSE06's gap, without excitons, local fields, phonons or spin–orbit coupling", "program": "dft", "known_error": "In our tests on 54 crystals with direct gaps over 1.2 eV, it missed the refractive index measured below the gap by 3% on average, while Abbe numbers were about a quarter too high, and absorption near the edge was often only half the measured."}, "notes": ["Local fields, which are strong in a molecule or a molecular ion, would lower the index most along its bonds, and can halve the birefringence.", "The onsets share the error of HSE06's gap. In our tests on 150 semiconductors to which it gave 1 to 4 eV, HSE06 missed the measured gap by 0.3 eV on average, and was up to about 1 eV too narrow in ionic ones.", "The remaining notes are on the crystal's structure and ground state.", "The gap in r²SCAN is typically 20 to 30% too narrow, by our tests."], "values": {"refractive_index_at_long_wavelengths": 2.31, "electronic_permittivity": 5.32, "refractive_index_at_589_nm": 2.41, "refractive_index_at_589_nm_by_polarisation": {"across c": 2.33, "along c": 2.56}, "birefringence_at_long_wavelengths": 0.188, "birefringence_at_589_nm": 0.227, "abbe_number": 18, "onset_of_direct_absorption_at_1_per_μm_eV": 3.49, "onset_above_band_gap_eV": 0.54, "onset_of_direct_absorption_at_10_per_μm_eV": 4.05, "direct_absorption_at_589_nm_per_μm": 0, "efficiency_of_an_ideal_solar_cell_0.5_μm_thick_by_direct_absorption_percent": 1.3}, "structure": {"cell": {"a": 7.564, "c": 5.698}, "sites": [["Zn", "3e", 0.5, 0, 0], ["P", "2d", "1/3", "2/3", 0.3819], ["S", "2d", "1/3", "2/3", 0.7404], ["S", "6i", 0.1874, 0.8126, 0.2479]], "relaxed_in": "r²SCAN", "starting_structure": "a calculated one from the Open Quantum Materials Database"}, "ground_state": {"method": "r²SCAN", "program": "dft", "energy_above_hull_meV_per_atom": 83, "magnetic_order": "none"}, "notes_on_the_results": {"notes": ["Every transition is moved up by 0.76 eV, which makes the least direct gap 2.98 eV, as in HSE06. The band gap in HSE06 is 2.95 eV, and without phonons nothing is absorbed between the two.", "The transition across r²SCAN's least direct gap, at Γ, is forbidden or nearly so: its Kane energy 2|p|²/m is under 0.01 eV. The first transition at that point whose mean Kane energy is 1 eV or more lies 1.99 eV higher.", "Direct absorption that is under 1 per μm, but can still matter in a thick piece, begins at the least direct gap of 2.98 eV.", "Some polarisation reaches 1 per μm at 3.44 eV, and at 3.56 eV all of them do, a spread of 0.12 eV. By axis, it is first reached at 3.56 eV across c and 3.44 eV along c.", "Up to 10 eV, the mean ε₂, smoothed by 0.1 eV, has peaks of 7.0 at 5.7 eV and 10 at 8.3 eV.", "Sunlight (AM1.5G) offers 2.2 mA/cm² above the band gap of 2.95 eV, of which a film 500 nm thick on a mirror, with no reflection at its front, absorbs 0.5. With only the radiative loss of a perfect absorber with that gap, a film's efficiency would be 1.3%.", "The remaining notes are on the crystal's structure and ground state.", "The crystal lies 83 meV per atom above another structure of this formula, a measured one (COD 1531661) in space group P-4n2."]}, "run_times": {"this_property": ["HSE06 single point with band energies (13 atoms, 36 k-points, bands at 4 k-points): 11 s on 16 vCPUs (AMD EPYC).", "r²SCAN single point with independent-particle optics (13 atoms, 80 k-points, 101 bands, k·p interpolation between the k-points): 43 s on 4 vCPUs (Intel Xeon).", "r²SCAN single point with independent-particle optics (13 atoms, 80 k-points, 1 k-point for the optics, 22 empty bands): 18 s on 4 vCPUs (Intel Xeon).", "Together these used 7.0 vCPU-minutes."]}}